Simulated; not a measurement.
{"formula": "La4SiPSe2", "space_group": "P2/m", "property": "optical response and colour of a metal", "method": {"name": "r²SCAN+rVV10", "program": "dft", "known_error": "In our tests on 21 metals, its reflectance near 633 nm missed the measured one by 4 percentage points in the median, but by 19 to 28 in copper, TiN and AuAl₂, and in an earlier test by 38 in VN."}, "notes": ["The spectrum is that of independent particles, without local fields or spin–orbit coupling. The free electrons' damping isn't calculated, but taken as 0.1 eV. The transitions between bands are smeared by 0.1 eV, and their lifetimes, which would smooth peaks and dips, are left out.", "A reflectance is a flat surface's at normal incidence, and the colour is that of its mirror reflection in daylight. They and ε are means over polarisations. The film is free-standing and has that mean ε, and the sunlight is AM1.5G. The sphere is far smaller than the wavelength, and a value for a range is a mean over photon energy. The dip is the lowest clear local minimum from 390 to 750 nm, and its place is only rough.", "r²SCAN+rVV10 misplaces the f levels of La, so the transitions from or to them are unreliable.", "The lowest plasmon is taken as the first energy at which ε₁ rises through zero with an ε₂ under 2, or under 5 if that zero is sharp. The strongest peak of energy loss can lie far higher."], "structure": {"cell": {"a": 7.485, "b": 4.323, "c": 7.532, "beta": 109.4}, "sites": [["La", "2m", 0.2551, 0, 0.7647], ["La", "2n", 0.2471, 0.5, 0.2384], ["Si", "1a", 0, 0, 0], ["P", "1e", 0.5, 0.5, 0], ["Se", "1f", 0, 0.5, 0.5], ["Se", "1g", 0.5, 0, 0.5]], "relaxed_in": "r²SCAN+rVV10", "starting_structure": "a calculated one from the Alexandria database"}, "values": {"unscreened_plasma_energy_of_free_electrons_eV": 3.24, "least_unscreened_plasma_energy_over_polarisations_eV": 3.17, "polarisation_of_plasmon_and_onset": "none, as they are those of the mean ε", "lowest_plasmon_eV": 0.89, "interband_onset_eV": null, "width_of_clear_window_above_plasmon_eV": 0.0, "reflectance_percent": {"450 nm": 31, "550 nm": 26, "633 nm": 26, "650 nm": 27}, "permittivity_at_633_nm": {"ε1": 5.0, "ε2": 5.5}, "dip_in_reflectance": {"wavelength_nm": 600, "reflectance_percent": 25}, "interband_ε2": {"0.5 eV": 1.3, "0.75 eV": 1.1, "1 eV": 2.8, "1.25 eV": 6.7, "1.5 eV": 7.1, "2 eV": 5.2, "3 eV": 7.5, "5 eV": 7.4}, "colour_CIELAB": {"L*": 58, "a*": 1, "b*": -6, "C*": 6}, "sunlight_absorbed_by_an_opaque_piece_percent": 67, "daylight_through_a_10_nm_film_percent": 56, "width_of_hyperbolic_range_eV": 0.0, "absorption_of_a_small_sphere_in_water_um2_per_um3": {"400 to 700 nm": 12, "700 to 1350 nm": 8.1}, "mean_interband_ε2_from_800_to_2500_nm": 3.8}, "ground_state": {"method": "r²SCAN+rVV10", "program": "dft", "energy_above_hull_meV_per_atom": 11, "magnetic_order": "none"}, "notes_on_the_results": {"notes": ["The free electrons' plasma energy is 3.24 eV (3.3 at 7° from a, 3.3 along b and 3.2 nearly perpendicular to the ab plane). With the transitions between bands, the lowest plasmon lies at 0.89 eV, where the mean ε₁ rises through zero and ε₂, with the free electrons' part, is 3.2. With such a loss a zero counts only if its width is under a fifth of its energy, and this one's width is 0.18 eV, which depends on the assumed damping.", "Up to 8 eV, the mean ε₂ of the transitions between bands has 5 peaks, of which the lowest in energy and the most prominent are 7.2 at 1.4 eV, 7.6 at 2.9 eV, 8.9 at 5.6 eV and 8.0 at 6.8 eV. It is already over 1 at 0.3 eV, the lowest energy that is looked at, so no onset is given. It is over 1 at the plasmon, so no clear window, in which it would stay under 1, opens there.", "At 633 nm, depending on the polarisation, the reflectance runs from 25 to 27%, a contrast of 2 points.", "Between 0.5 and 5 eV, a small sphere of it in water absorbs with its most prominent peak at 0.81 eV, where its cross-section for each volume is 28 μm² per μm³ and ε is −3.1 + 2.5i for the polarisation that absorbs most. By 5 eV that cross-section has risen further, to 40. The sphere's plasmon needs ε₁ near −3.5 and a small ε₂.", "From 6.67 eV to 6.98 eV, ε₁ is negative for one polarisation and positive for another, and that is the widest of several such stretches. But to count as hyperbolic it has to be larger in size than ε₂ in both, and no such range is 0.05 eV wide. Within that stretch it comes nearest at 6.83 eV, where ε is −1.2 + 7.7i along b and 1.2 + 8.2i perpendicular to the ab plane."]}, "run_times": {"this_property": ["r²SCAN+rVV10 single point with independent-particle optics (8 atoms, 250 k-points, 155 bands, k·p interpolation between the k-points): 47 s on 16 vCPUs (AMD EPYC)."]}}